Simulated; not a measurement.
{"formula": "NaCrSi2O6", "space_group": "C2/c", "property": "the elastic constants, and the bulk, shear and Young's moduli", "method": {"name": "small strains, starting from the crystal as relaxed in SCAN", "program": "VASP 6.6.1", "run_in": "SCAN", "as_run": ["VASP strained the relaxed crystal, in SCAN."], "in_general": "The cell is strained slightly along each independent direction, its atoms are relaxed, and the elastic constants are read from the stresses, in the ground state's own method and magnetic order. The moduli are Hill's means for a dense polycrystal at 0 K. They say how a perfect crystal gives at first, and nothing of when it yields or breaks. Our DFT code, VASP or ABINIT gives the forces and stresses, and our own scripts fit the constants to them. Outside our DFT code they also relax the atoms, and they correct VASP's stress for its cutoff."}, "notes": ["VASP strained the relaxed crystal, in SCAN."], "values": {"bulk_modulus_in_GPa": 137, "shear_modulus_in_GPa": 82, "Young's_modulus_in_GPa": 205}, "structure": {"cell": {"a": 9.565, "b": 8.689, "c": 5.268, "beta": 107.73}, "sites": [["Na", "4e", 0, 0.2014, 0.25], ["Cr", "4e", 0, 0.5922, 0.25], ["Si", "8f", 0.2069, 0.0916, 0.764], ["O", "8f", 0.114, 0.4203, 0.1373], ["O", "8f", 0.1389, 0.2592, 0.6937], ["O", "8f", 0.146, 0.0097, 0.9888]], "relaxed_in": "SCAN", "starting_structure": "a measured one from the Crystallography Open Database"}, "notes_on_the_results": {"notes": ["Elastic constants in GPa (atoms relaxed under strains of about 1%, x along a and y in the plane of a and b): C₁₁ = 237, C₁₂ = 97.2, C₁₃ = 62.8, C₂₂ = 232, C₂₃ = 73.4, C₃₃ = 310, C₄₄ = 76.8, C₅₅ = 59.9, C₆₆ = 105, C₁₅ = 15.3, C₂₅ = 9.1, C₃₅ = 13.0, C₄₆ = 0.9.", "A polycrystal, by Hill's mean: bulk modulus 137 GPa, shear modulus 81.9 GPa, Young's modulus 205 GPa, Poisson's ratio 0.25."]}, "run_times": {"this_calculation": ["The learned potential PET-OMat, finite-difference Hessian to precondition DFT's relaxation, 9 runs (20 atoms): 13 to 16 s each on 4 vCPUs (AMD EPYC), summing to 2.2 min.", "VASP, SCAN relaxation in a fixed cell for the elastic constants, 5 runs (20 atoms, 90 k-points, spin-polarised): from 28 min (3 steps) to 71 min (12 steps) on 16 vCPUs (AMD EPYC), summing to 3.6 h.", "VASP, SCAN relaxation in a fixed cell for the elastic constants, 4 runs (20 atoms, 90 k-points, spin-polarised): from 24 min (7 steps) to 51 min (12 steps) on 32 vCPUs (AMD EPYC), summing to 2.4 h.", "Together these used 134 vCPU-hours."]}}